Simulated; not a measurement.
{"formula": "WO3", "space_group": "P2_1/c", "property": "a dopant's or impurity's charge states, levels and formation energy", "of": {"defect": "Er on W's site"}, "series": ["Guests on W's site in WO3 (P2_1/c)", "Er on W's site in different crystals"], "results": {"r²SCAN": {"method": {"name": "r²SCAN supercell at one k-point, searched from several starting structures in PBEsol, corrected for its size, and set against HSE06's band edges, with the energies of the states that are stable or nearly so from a larger supercell of 160 atoms, with the 4f electrons of Er held in the core, as many as Er³⁺ has", "program": "VASP 6.6.1 for the supercells and the alignment of the band edges, and our DFT code for the host's permittivities, gap in HSE06 and competing phases, with our own scripts for the search, the relaxations and the size correction", "known_error": "As it's run here, against 16 measured levels of s and p elements on a site (12 in Si or Ge), this method was 0.09 eV off on average, or 7% of the gap (34% at worst), where guessing mid-gap is 31% off. That passed our mark. It gave no value for 2 more. The tests of the method as it's run here weren't blind: the calculation, and our rules for which values count, were refined after results on those cases had been seen, though nothing was fitted to them. Any level at which the 4f shell of Er gains or loses an electron is missing, and so is any charge that needs one. Formation energies were checked only for 8 interstitial 3d metals in Si, and were 0.43 eV (16%) from measured ones on average, and mostly too low.", "formation_energies": "They are VASP's, all raised by 0.86 eV, which is our DFT code's difference from it on single points at a charge of −3, each with its own elements. That is because VASP's PAW files here are lighter. At a charge of 0 the shifted energy still lies about 0.16 eV above our DFT code's. The codes' difference can change with the guest's valence and bonds, so at another charge most of that shift may not apply."}, "values": {"host_band_gap_in_HSE06_eV": 3.1, "stable_charges": null, "transition_levels": [{"charges": "+1/0", "above_valence_band_eV": 0.98, "below_conduction_band_eV": 2.12}, {"charges": "0/-1", "above_valence_band_eV": null, "below_conduction_band_eV": null}, {"charges": "-1/-3", "above_valence_band_eV": null, "below_conduction_band_eV": null}], "formation_energy_with_fermi_level_at_valence_band_top_eV": {"+1": 4.42, "0": 5.4, "-1": null, "-3": 9.62}, "formation_energy_with_fermi_level_in_mid_gap_eV": 4.97, "growth_for_these_energies": {"favours_the_defect": "most", "chemical_potentials_from_elements_at_0_K_eV": {"Er": -8.67, "W": -5.96}, "in_equilibrium_with": ["O₂ gas at 1000 K and 1 bar", "solid Er₂W₃O₁₂ from the Materials Project"]}, "unpaired_electrons_outside_4f_shells": {"+1": 0, "0": 1, "-1": 0, "-3": 0}}, "bader_charges": {"method": "Bader's partition of r²SCAN's density in our DFT code, on VASP's structures and spins, in units of e. They are usually much smaller than formal charges.", "by_the_cell's_charge": {"+1": {"guest": 2.28, "atom_that_it_replaces": 3.18, "nearest_neighbours": [{"element": "O", "count": 5, "mean_charge": -0.99, "in_the_perfect_crystal": -1.07}]}, "0": {"guest": 2.25, "atom_that_it_replaces": 3.18, "nearest_neighbours": [{"element": "O", "count": 6, "mean_charge": -0.83, "in_the_perfect_crystal": -1.06}]}, "−3": {"guest": 2.26, "atom_that_it_replaces": 3.18, "nearest_neighbours": [{"element": "O", "count": 6, "mean_charge": -1.09, "in_the_perfect_crystal": -1.06}]}}}, "second_code": {"method": "Our DFT code repeated the stable states in r²SCAN as single points on VASP's structures and spins, with its own PAW files and its own energies of the elements. It then searched each for a lower electronic state, with the spin free and the atoms held. The structures, the band edges, any change in a larger supercell and any hydrogen-like estimate are taken from the first calculation, so those aren't checked.", "levels_above_valence_band": {"(+1/0)": {"VASP_eV": 0.98, "dft_eV": 0.98, "difference_as_percent_of_the_gap": -0.2}}, "formation_energy_from_the_elements_in_mid_gap": {"VASP_eV": 1.4, "dft_eV": 2.26, "difference_as_percent": 61.3}, "search_by_charge": {"+1": "It found no state more than 0.05 eV lower.", "0": "It found no state more than 0.05 eV lower.", "−3": "It found no state more than 0.05 eV lower."}}}, "HSE06": {"method": {"name": "HSE06 supercell at one k-point, with the atoms relaxed from where r²SCAN left them after a search in PBEsol, and from its own state with a further hole, and corrected for its size, with r²SCAN's changes of energy in a larger supercell of 160 atoms, with the 4f electrons of Er held in the core, as many as Er³⁺ has", "program": "Our DFT code, after the semilocal runs in VASP 6.6.1, with our own scripts for the search, the relaxations and the size correction", "known_error": "As it's run here, against 18 measured levels of s and p elements on a site (13 in Si or Ge), this method was 0.08 eV off on average, or 9% of the gap (36% at worst), and mostly too high, where guessing mid-gap is 32% off. That passed our mark. The tests of the method as it's run here weren't blind: the calculation, and our rules for which values count, were refined after results on those cases had been seen, though nothing was fitted to them. Any level at which the 4f shell of Er gains or loses an electron is missing, and so is any charge that needs one."}, "values": {"host_band_gap_eV": 3.17, "stable_charges": null, "transition_levels": [{"charges": "+1/0", "above_valence_band_eV": 1.01, "below_conduction_band_eV": 2.16}, {"charges": "0/-3", "above_valence_band_eV": null, "below_conduction_band_eV": null}]}}, "DD-RSH-CAM": {"method": {"name": "DD-RSH-CAM supercell at one k-point, with the atoms relaxed from where r²SCAN left them after a search in PBEsol, and from its own state with a further hole, and corrected for its size, with r²SCAN's changes of energy in a larger supercell of 160 atoms, with the 4f electrons of Er held in the core, as many as Er³⁺ has", "program": "Our DFT code, after the semilocal runs in VASP 6.6.1, with our own scripts for the search, the relaxations and the size correction", "known_error": "As it's run here, against 16 measured levels of s and p elements on a site (13 in Si or Ge), this method was 0.10 eV off on average, or 10% of the gap (42% at worst), and mostly too high, where guessing mid-gap is 31% off. That passed our mark. It gave no value for 2 more. The tests of the method as it's run here weren't blind: the calculation, and our rules for which values count, were refined after results on those cases had been seen, though nothing was fitted to them. Any level at which the 4f shell of Er gains or loses an electron is missing, and so is any charge that needs one."}, "values": {"host_band_gap_eV": 3.86, "stable_charges": null, "transition_levels": [{"charges": "+1/0", "above_valence_band_eV": 1.44, "below_conduction_band_eV": 2.42}, {"charges": "0/-3", "above_valence_band_eV": null, "below_conduction_band_eV": null}]}}}, "formation_energy_from_the_elements_in_mid_gap": {"about": "The guest comes from its element at 0 K, and any atom that it replaces returns to its own, so no compound limits their chemical potentials. The Fermi level is in the middle of HSE06's gap, and each method has its own lowest charge there. The elements have r²SCAN's structures and magnetic orders in each method, but for weak moments and moves worth under 0.05 eV, and any change that r²SCAN found in a larger supercell is added in each, unless the notes on HSE06 say otherwise. Unless it's noted otherwise, the r²SCAN and rev-vdW-DF2 values are VASP's, shifted by our DFT code's difference from it on single points in r²SCAN. The HSE06 value comes from the same code and supercells as its levels, with no dispersion forces. The rev-vdW-DF2 value comes from single points in VASP on r²SCAN's structures and spins, at each charge within 0.5 eV of the lowest in r²SCAN. HSE06's and rev-vdW-DF2's formation energies haven't been checked against measurements. The shift of VASP's values is 0.86 eV upwards. The 4f electrons of Er are held in the core, in the metal too, which may move all these values alike by some tenths of an eV.", "r²SCAN": {"program": "VASP, shifted towards our DFT code", "charge": -3, "energy_eV": 2.26}, "HSE06": {"no_value": "It isn't settled in this method."}, "rev-vdW-DF2": {"program": "VASP, shifted towards our DFT code", "charge": -3, "energy_eV": 2.36}, "agreement": {"on_the_sign": "they agree", "spread_eV": 0.1, "spread_as_percent_of_the_mean_size": 4}}, "explaining_quantities": {"about": "These are for the first supercell, and the charges that came out stable, except those whose energy is only an estimate. Each functional relaxes from the last one's structure, and stops once it's predicted to gain under 8 meV more (16 in r²SCAN, after its first step), so distances may be a few hundredths of an Å off its own minimum, or still the last one's. One k-point can split bonds that should be equal, by as much as 6% for a soft centre in a narrow gap, and so a splitting of that size doesn't show a real distortion. A guest's move off its site may be false too. Orbitals are Kohn–Sham ones at the supercell's one k-point, which misses the band edges, and count from that functional's own valence-band top with no correction for the cell's charge, so they aren't transition levels. The nearest atoms needn't all be bonded.", "host_band_edges_on_r²SCAN's_structure_with_the_mean_potentials_aligned": {"r²SCAN": {"valence_band_top_eV": 0.0, "conduction_band_bottom_eV": 2.1}, "HSE06": {"valence_band_top_eV": -0.67, "conduction_band_bottom_eV": 2.43}}, "host_static_permittivity_in_r²SCAN_principal_values": [10.3, 37.6, 60.6], "r²SCAN": {"moments_and_shares": "within VASP's atomic spheres", "nearest_atoms_of_the_replaced_atom_Å": {"O": [1.76, 1.81, 1.82, 1.99, 2.02, 2.18]}, "by_charge": {"+1": {"is_settled": false, "nearest_atoms_Å": {"O": [2.1, 2.11, 2.14, 2.16, 2.23, 2.63]}, "guest_off_its_site_Å": 0.2, "largest_move_of_a_host_atom_Å": 2.45, "the_cell's_moment_μB": 0, "highest_filled_orbital": {"eV": -0.05, "percent_on_the_guest": 0}, "lowest_empty_orbital": {"eV": 2.43, "percent_on_the_guest": 0}}, "0": {"is_settled": false, "nearest_atoms_Å": {"O": [2.1, 2.11, 2.11, 2.25, 2.26]}, "guest_off_its_site_Å": 0.45, "largest_move_of_a_host_atom_Å": 1.61, "the_cell's_moment_μB": 1, "moment_on_the_guest_μB": -0.02, "highest_filled_orbital": {"eV": 0.09, "percent_on_the_guest": 8}, "lowest_empty_orbital": {"eV": 1.9, "percent_on_the_guest": 2}}, "-3": {"is_settled": false, "nearest_atoms_Å": {"O": [2.11, 2.11, 2.13, 2.17, 2.19, 2.33]}, "guest_off_its_site_Å": 0.07, "largest_move_of_a_host_atom_Å": 0.36, "the_cell's_moment_μB": 0, "highest_filled_orbital": {"eV": -0.07, "percent_on_the_guest": 1}, "lowest_empty_orbital": {"percent_on_the_guest": 0}}}}, "HSE06": {"moments_and_shares": "Hirshfeld's and Voronoi's, in our DFT code", "nearest_atoms_of_the_replaced_atom_Å": {"O": [1.74, 1.8, 1.81, 1.98, 2.01, 2.18]}, "by_charge": {"+1": {"is_settled": false, "nearest_atoms_Å": {"O": [2.11, 2.13, 2.15, 2.18, 2.26, 2.61]}, "guest_off_its_site_Å": 0.2, "largest_move_of_a_host_atom_Å": 2.54, "the_cell's_moment_μB": 0, "highest_filled_orbital": {"eV": -0.04, "percent_on_the_guest": 0}, "lowest_empty_orbital": {"eV": 3.46, "percent_on_the_guest": 0}}, "0": {"is_settled": false, "nearest_atoms_Å": {"O": [2.11, 2.11, 2.12, 2.21, 2.26, 2.26]}, "guest_off_its_site_Å": 0.44, "largest_move_of_a_host_atom_Å": 1.67, "the_cell's_moment_μB": 1, "moment_on_the_guest_μB": 0.01, "highest_filled_orbital": {"eV": 0.06, "percent_on_the_guest": 3}, "lowest_empty_orbital": {"eV": 3.53, "percent_on_the_guest": 1}}, "-3": {"is_settled": false, "nearest_atoms_Å": {"O": [2.11, 2.12, 2.14, 2.17, 2.19, 2.33]}, "guest_off_its_site_Å": 0.08, "largest_move_of_a_host_atom_Å": 0.41, "the_cell's_moment_μB": 0, "highest_filled_orbital": {"eV": -0.14, "percent_on_the_guest": 0}, "lowest_empty_orbital": {"eV": 3.36, "percent_on_the_guest": 0}}}}, "DD-RSH-CAM": {"moments_and_shares": "Hirshfeld's and Voronoi's, in our DFT code", "nearest_atoms_of_the_replaced_atom_Å": {"O": [1.73, 1.79, 1.8, 1.97, 1.99]}, "by_charge": {"+1": {"is_settled": false, "nearest_atoms_Å": {"O": [2.1, 2.11, 2.15, 2.17, 2.25, 2.62]}, "guest_off_its_site_Å": 0.2, "largest_move_of_a_host_atom_Å": 2.63, "the_cell's_moment_μB": 0, "highest_filled_orbital": {"eV": -0.1, "percent_on_the_guest": 0}, "lowest_empty_orbital": {"eV": 4.2, "percent_on_the_guest": 0}}, "0": {"is_settled": false, "nearest_atoms_Å": {"O": [2.1, 2.11, 2.12, 2.25, 2.25]}, "guest_off_its_site_Å": 0.4, "largest_move_of_a_host_atom_Å": 1.74, "the_cell's_moment_μB": 1, "moment_on_the_guest_μB": 0.0, "highest_filled_orbital": {"eV": -0.08, "percent_on_the_guest": 2}, "lowest_empty_orbital": {"eV": 4.35, "percent_on_the_guest": 0}}, "-3": {"is_settled": false, "nearest_atoms_Å": {"O": [2.11, 2.12, 2.14, 2.16, 2.18, 2.33]}, "guest_off_its_site_Å": 0.1, "largest_move_of_a_host_atom_Å": 0.44, "the_cell's_moment_μB": 0, "highest_filled_orbital": {"eV": -0.22, "percent_on_the_guest": 0}, "lowest_empty_orbital": {"eV": 4.1, "percent_on_the_guest": 0}}}}}, "structure": {"host": {"relaxed_in": "r²SCAN", "relaxed_by": "our DFT code", "cell": {"a": 5.285, "b": 5.195, "c": 7.74, "beta": 91.36}, "sites": [["W", "4e", 0.2458, 0.2352, 0.2141], ["O", "4e", 0.0393, 0.5369, 0.2825], ["O", "4e", 0.2482, 0.1853, 0.494], ["O", "4e", 0.469, 0.5314, 0.7175]], "starting_structure": "a calculated one from the Materials Project"}, "defect_in_r²SCAN": {"supercell_vectors_Å": [[0.0, -10.39, 0.0], [10.571, 0.0, 0.012], [5.093, -5.195, 7.743]], "the_16_nearest_atoms_from_the_guest_by_charge_Å": {"+1, not settled": [["O", 1.1, -1.75, -0.37], ["O", -0.12, -0.46, 2.05], ["O", -1.87, -1.04, -0.2], ["O", 1.78, 1.12, 0.51], ["O", -0.99, 1.98, 0.32], ["O", -0.05, 2.52, -0.73], ["O", 0.82, 3.45, -0.12], ["W", 2.43, -2.7, 0.34], ["O", -1.11, -3.52, 0.32], ["W", -0.17, 0.16, 3.71], ["O", 3.6, -1.0, -0.06], ["W", -2.77, -2.48, 0.36], ["O", -1.06, -1.4, -3.36], ["W", 2.8, 2.57, 0.43], ["O", 1.45, -1.11, -3.4], ["O", -3.71, 1.06, 0.26]], "0, not settled": [["O", -0.08, -0.5, 2.04], ["O", 1.49, -1.38, -0.57], ["O", 1.68, 1.25, 0.25], ["O", -1.01, 1.93, 0.3], ["O", -0.19, 0.46, -2.2], ["O", -1.38, -0.06, -1.79], ["O", -0.93, -3.19, -0.11], ["W", -0.08, 0.32, 3.61], ["W", 2.77, -2.42, 0.13], ["W", -2.69, -2.59, 0.13], ["W", 2.62, 2.72, 0.09], ["O", -2.53, -2.13, 1.83], ["O", 2.65, -2.0, 1.84], ["W", -2.51, 2.87, 0.16], ["O", -3.69, -1.13, -0.37], ["O", 1.13, 1.64, 3.38]], "-3, not settled": [["O", 0.08, 0.55, -2.04], ["O", -1.78, -1.13, -0.15], ["O", 1.23, -1.73, -0.2], ["O", -1.09, 1.77, 0.61], ["O", 1.76, 1.11, 0.68], ["O", -0.03, -0.47, 2.28], ["W", -2.5, -2.63, 0.53], ["W", 2.58, -2.66, 0.52], ["W", -2.68, 2.56, 0.54], ["O", -2.51, 2.22, -1.68], ["O", -0.98, -1.49, -3.33], ["W", 2.77, 2.54, 0.55], ["O", -0.98, -3.66, 0.49], ["O", 1.15, 3.65, 0.01], ["W", 0.11, 0.2, -3.83], ["O", 2.67, 2.23, -1.66]]}}}, "notes": {"on all the methods": ["Charges from +1 to −3 were calculated, in a supercell of 64 atoms whose images lie 10.4 Å apart. There, at one mean-value k-point, away from Γ, VASP relaxed 97 defect structures with PBEsol, and then, with r²SCAN, the best at each charge that the defect held. A relaxation stops, often at its first step in the second functional, once it is predicted to gain under 4 meV more in the first or 8 meV in the second (16 after its first step), and that gain is counted. One that runs out of steps may have up to 50 meV left. The size correction (after Kumagai and Oba) uses a static permittivity of 10 to 61 by axis. Of the structures in PBEsol, 36 began from random distortions, at charges of +1, 0 and −3, and 15 of these came to no usable end. Where PBEsol left other forms near the best there, the lowest few were relaxed in r²SCAN too. Last, two in PBEsol began from the best structure of a nearby charge. That stage found no clearly lower state that is counted. Since the first supercell's size can decide between close structures, three more of them, at a charge of +1, were relaxed in r²SCAN in a larger one too. No clearly lower state came of that.", "The 4f electrons of Er are held in the core, so any band edge, level or trapping that they would bring is left out.", "This Er has no valence electron left to give once the defect's charge is −3, so at +1 the further holes are on the host's atoms.", "Only the nearest neighbours are listed, so longer bonds may be left out.", "Every value leaves out spin–orbit coupling, which in r²SCAN narrows the host's gap by 0.05 eV (2%).", "The host was relaxed with its symmetry kept. On a coarser k-mesh that both codes took, VASP's gap with the supercell's PAW files differs from our DFT code's in HSE06 by −0.182 eV (−5.9%), and in DD-RSH-CAM by −0.275 eV (−7.0%). The conduction-band bottom is set by our DFT code's gap, so depths below it from VASP's cells would change by as much against VASP's own.", "DD-RSH-CAM's share of exact exchange comes from the electronic permittivity in r²SCAN, and wasn't made self-consistent. Fitted to the screening in the random-phase approximation on r²SCAN's bands, its inverse range is 1.33 Å⁻¹.", "The search can still miss a lower structure. In 91 settled defects of a random sample, twelve further random starting structures at each charge that they held lowered the least energy at some Fermi level by over 0.1 eV in 11, in r²SCAN's first supercell. The median of those falls was 0.4 eV (17% of the gap), and the largest 1.9 eV. Counting unstable charges too, 27 of 424 states fell by over 0.1 eV. This record's values include no such further random structures.", "To scale any error here, 0.1 eV is 3.2% of this crystal's gap in HSE06. The tests and other runs of ours that the methods' notes cite mostly used earlier builds of the programs."], "on r²SCAN": ["Aligned by the mean electrostatic potential, HSE06's valence-band top lies 0.67 eV below r²SCAN's, and its conduction-band bottom 0.33 eV above r²SCAN's, whose gap is 2.10 eV with the supercell's settings. Unless it is said below, a deep level stays put while those edges move, so its depth changes by that edge's shift.", "With r²SCAN, VASP also relaxed the states that are stable or nearly so in a larger supercell, of 160 atoms whose images lie 13.9 Å apart, and corrected them likewise. That changed their energies by +0.22 eV at +1, +0.13 eV at 0, +0.22 eV at −1, +0.23 eV at −2 with the hole trapped and +0.02 eV at −3. The results include those changes, while the structures and the relaxation that follows a capture are the first cell's. Any other charge takes the change of the nearest one that was repeated without a trapped carrier. Counting from the valence-band top, the first cell alone gave (+1/0) at 1.08 eV; (0/−3) at 1.44 eV. Not all of that is settled.", "At a charge of −3, it has 6 O at 2.11 to 2.33 Å, where W had 6 O at 1.75 to 2.18 Å. At a charge of 0, with one unpaired electron and 92% of the atoms' spin on two O, it has 6 O at 2.10 to 2.26 Å, where W had 6 O at 1.75 to 2.18 Å, and lies 0.4 Å off the site, and one O atom has moved 1.6 Å off its site, and two O have formed a bond of 1.36 Å. At a charge of +1, it has 5 O at 2.10 to 2.23 Å, where W had 6 O at 1.75 to 2.18 Å (of which 1 O is now 2.63 Å away), and one O atom has moved 2.4 Å off its site, and two O have formed a bond of 1.41 Å.", "At a charge of +1 the defect can capture an electron from the conduction-band bottom, which frees 2.12 eV. Its luminescence isn't settled, since with the atoms held the charge of 0 didn't stay on the defect, so these numbers are only for information. The atoms then rearrange, by 17.3 amu^½ Å in mass-weighted distance, and give 2.20 eV to phonons, which is more than that, so it gives off no light. Of that relaxation, 0.15 eV is the correction for the cell's size, mostly for the ions' polarisation beyond it. The motion and its forces are only those within the cell. An atom moves by 1.5 Å or more, even to the nearest copy of the final structure. By the forces that set off that motion, the phonons' mean energy is 18 meV, and so the Huang–Rhys factor is 121. The two states' parabolas cross 0.00 eV up, which is the classical barrier to capture without light. Any error in HSE06's gap passes into these energies.", "The closed shell at a charge of −1 came out unstable beside a stable open one, from whose structure it may not have been started. So a lower form or spin of it may have been missed, and its energy and levels aren't settled.", "These numbers aren't settled, and are only for information. The charges that came out stable are +1, 0 and −3. With the Fermi level at the valence-band top, the formation energy came out at 7.78 eV at a charge of −1. Counted from the valence-band top, the runs put the level (0/−3) at 1.41 eV.", "With the Fermi level at the valence-band top, the formation energy is 8.69 eV at a charge of −2. By these runs that charge is never stable.", "O₂ is taken as no richer than at 1000 K and 1 bar, and all else is at 0 K.", "Its structure at a charge of −1 isn't described here, and may differ by bonds that are broken or made. In such a compound of W, HSE06's gap may be too wide as well as too narrow, and the levels' depths err with it. The edges' error also passes into the formation energies of charged states, and of those with a shallow or localised carrier.", "The chemical potentials rest on energies at 0 K in r²SCAN, by our DFT code, of the elements, the host and any competing phases, each relaxed within its symmetry and searched for lower magnetic states in small cells. Those phases were picked from lists of known and predicted crystals by earlier calculations and learned potentials' estimates, so one may have been missed. Unmeasured cells that seem to be only the host with a little of the guest weren't counted.", "The potentials depend on a compound of which our lists have no measured structure. If it isn't really so stable, the defect would usually cost less.", "In our DFT code's runs too the 4f electrons of Er were held in the core, which can put a potential that is counted from the metal some tenths of an eV off.", "Between the charges +1 and 0 this Er's Bader charge changes by only 0.03 e, so the carriers that make that difference probably lie mostly on the host's atoms.", "Between the charges 0 and −3 this Er's Bader charge changes by only 0.01 e, so the carriers that make that difference probably lie mostly on the host's atoms."], "on HSE06": ["Our DFT code then relaxed the perfect cell and six of the defect's structures in HSE06, on the same lattice. The perfect cell's atoms moved by up to 0.07 Å, which gained 0.30 eV, and the defect's structures were given the same moves beforehand. The valence-band top and the gap of 3.17 eV are HSE06's by our DFT code for the crystal's own cell, whose atoms were relaxed likewise, but on a k-mesh and with its symmetry kept. That widened the gap by 0.06 eV.", "The study in r²SCAN has these doubts. The closed shell at a charge of −1 came out unstable beside a stable open one, from whose structure it may not have been started. So a lower form or spin of it may have been missed, and its energy and levels aren't settled. But for a further hole, the hybrid started only from its structures, so a level beside a charge of −1 isn't settled here either.", "At each structure's end our DFT code searched for a lower electronic state, with the net spin free. The atoms were held in that search, so it can miss a state that is lower only once they have moved. For the states that count it found none more than 0.03 eV lower.", "At a charge of +1 the defect was also relaxed from this hybrid's state at a charge of 0, with a further hole put on another O nearby, which gave no clearly lower state with that hole trapped.", "With r²SCAN, VASP also relaxed the states that are stable or nearly so in a larger supercell, of 160 atoms whose images lie 13.9 Å apart, and corrected them likewise. That changed their energies by +0.22 eV at +1, +0.13 eV at 0, +0.22 eV at −1 and +0.02 eV at −3. HSE06 wasn't run in that cell, and its energies at those charges are given the same changes. Any other charge takes the change of the nearest one that was repeated without a trapped carrier. Where its own hole is spread and not trapped, that state takes the change of the one without it.", "As the Fermi level rises through the gap, the defect's charge seems to go from +1 to 0, then −3. (+1/0) lies 1.01 eV above the valence-band top and 2.16 eV below the conduction-band bottom. (0/−3) isn't settled, and came out 1.52 eV above the valence-band top and 1.65 eV below the conduction-band bottom. It takes more than one electron at once (negative U), and there the charge −1 lies 1.04 eV higher and −2 lies 0.96 eV higher.", "Counting from the valence-band top, the study from r²SCAN's energies, in HSE06's gap of 3.10 eV on r²SCAN's structure, has (+1/0) at 0.98 eV; (0/−3) at 1.41 eV. Not all of that study's levels are settled.", "At a charge of −3, it has 6 O at 2.11 to 2.33 Å, where W had 6 O at 1.74 to 2.18 Å. At a charge of 0, with one unpaired electron and 95% of the atoms' spin on two O, it has 6 O at 2.11 to 2.26 Å, where W had 6 O at 1.74 to 2.18 Å, and lies 0.4 Å off the site, and one O atom has moved 1.7 Å off its site, and two O have formed a bond of 1.31 Å. At a charge of +1, it has 5 O at 2.11 to 2.26 Å, where W had 6 O at 1.74 to 2.18 Å (of which 1 O is now 2.61 Å away), and one O atom has moved 2.5 Å off its site, and two O have formed a bond of 1.41 Å.", "The defect's own relaxation in HSE06 gained 0.31 eV at +1, 0.11 eV at 0, 0.12 eV at −1, 0.10 eV at −2 and 0.06 eV at −3.", "At a charge of +1 the defect can capture an electron from the conduction-band bottom, which frees 2.16 eV. Its luminescence isn't settled, since with the atoms held the charge of 0 didn't stay on the defect, so these numbers are only for information. Of that relaxation, 0.13 eV is the correction for the cell's size, mostly for the ions' polarisation beyond it. The motion and its forces are only those within the cell. An atom moves by 1.5 Å or more, even to the nearest copy of the final structure. By the forces that set off that motion, the phonons' mean energy is 20 meV, and so the Huang–Rhys factor is 115. The two states' parabolas cross 0.00 eV up, which is the classical barrier to capture without light. Any error in HSE06's gap passes into these energies.", "In such a compound of W, HSE06's gap may be too wide as well as too narrow, and the levels' depths err with it.", "The search can miss holes that are trapped on separate anions, and the hybrid was given a further start for them only where its notes say so, on one choice of atoms. So a state with several holes may lie lower than any here, by some tenths of an eV or more, which would move or add levels on the valence band's side."], "on DD-RSH-CAM": ["Our DFT code then relaxed the perfect cell and six of the defect's structures in DD-RSH-CAM, on the same lattice. The perfect cell's atoms moved by up to 0.16 Å, which gained 1.24 eV, and the defect's structures were given the same moves beforehand. The valence-band top and the gap of 3.86 eV are DD-RSH-CAM's by our DFT code for the crystal's own cell, whose atoms were relaxed likewise, but on a k-mesh and with its symmetry kept. That narrowed the gap by 0.04 eV. DD-RSH-CAM's share of exact exchange falls from 100% at short range to 19% at long range, which is the inverse of the crystal's electronic permittivity, and is half way between at 0.4 Å. Where a band edge is made of d levels whose shell isn't full, DD-RSH-CAM's gap can be far too wide: by 1 to 3 eV in the monoxides from MnO to NiO (Liu et al., 2020, J. Phys.: Condens. Matter 32, 015502). In our tests it is 0.7 eV too wide in TiO₂, whose shell is empty, and in LiCoO₂, whose cobalt has no moment, it is 6.5 eV where HSE06 gives 4.2.", "The study in r²SCAN has these doubts. The closed shell at a charge of −1 came out unstable beside a stable open one, from whose structure it may not have been started. So a lower form or spin of it may have been missed, and its energy and levels aren't settled. But for a further hole, the hybrid started only from its structures, so a level beside a charge of −1 isn't settled here either.", "At each structure's end our DFT code searched for a lower electronic state, with the net spin free. The atoms were held in that search, so it can miss a state that is lower only once they have moved. For the states that count it found none more than 0.03 eV lower.", "At a charge of +1 the defect was also relaxed from this hybrid's state at a charge of 0, with a further hole put on another O nearby, which gave no clearly lower state with that hole trapped.", "With r²SCAN, VASP also relaxed the states that are stable or nearly so in a larger supercell, of 160 atoms whose images lie 13.9 Å apart, and corrected them likewise. That changed their energies by +0.22 eV at +1, +0.13 eV at 0, +0.22 eV at −1 and +0.02 eV at −3. DD-RSH-CAM wasn't run in that cell, and its energies at those charges are given the same changes. Any other charge takes the change of the nearest one that was repeated without a trapped carrier. Where its own hole is spread and not trapped, that state takes the change of the one without it.", "As the Fermi level rises through the gap, the defect's charge seems to go from +1 to 0, then −3. (+1/0) lies 1.44 eV above the valence-band top and 2.42 eV below the conduction-band bottom. (0/−3) isn't settled, and came out 2.14 eV above the valence-band top and 1.72 eV below the conduction-band bottom. It takes more than one electron at once (negative U), and there the charge −1 lies 1.12 eV higher and −2 lies 0.62 eV higher.", "Counting from the valence-band top, the study from r²SCAN's energies, in HSE06's gap of 3.1 eV, has (+1/0) at 0.98 eV; (0/−3) at 1.41 eV. That puts (+1/0) 2.12 eV and (0/−3) 1.70 eV below HSE06's conduction-band bottom. Not all of that study's levels are settled.", "At a charge of −3, it has 6 O at 2.11 to 2.33 Å, where W had 6 O at 1.72 to 2.18 Å. At a charge of 0, with one unpaired electron and 96% of the atoms' spin on two O, it has 6 O at 2.10 to 2.25 Å, where W had 6 O at 1.72 to 2.18 Å, and lies 0.4 Å off the site, and one O atom has moved 1.7 Å off its site, and two O have formed a bond of 1.29 Å. At a charge of +1, it has 5 O at 2.10 to 2.25 Å, where W had 6 O at 1.72 to 2.18 Å (of which 1 O is now 2.62 Å away), and one O atom has moved 2.6 Å off its site, and two O have formed a bond of 1.39 Å.", "The defect's own relaxation in DD-RSH-CAM gained 1.21 eV at +1, 0.28 eV at 0, 0.43 eV at −1, 0.51 eV at −2 and 0.20 eV at −3.", "At a charge of +1 the defect can capture an electron from the conduction-band bottom, which frees 2.42 eV. Its luminescence isn't settled, since with the atoms held the charge of 0 didn't stay on the defect, so these numbers are only for information. Of that relaxation, 0.13 eV is the correction for the cell's size, mostly for the ions' polarisation beyond it. The motion and its forces are only those within the cell. An atom moves by 1.5 Å or more, even to the nearest copy of the final structure. By the forces that set off that motion, the phonons' mean energy is 22 meV, and so the Huang–Rhys factor is 110. That makes the band 0.53 eV wide at half its height in the cold, and 0.85 eV at 300 K. The two states' parabolas cross 0.00 eV up, which is the classical barrier to capture without light. Any error in DD-RSH-CAM's gap passes into these energies.", "The search can miss holes that are trapped on separate anions, and the hybrid was given a further start for them only where its notes say so, on one choice of atoms. So a state with several holes may lie lower than any here, by some tenths of an eV or more, which would move or add levels on the valence band's side."]}, "run_times": ["HSE06 single point, with a search for lower states, in our DFT code, 2 runs (64 atoms): 325 to 390 s each on 8 vCPUs (AMD EPYC).", "HSE06 relaxation, with a search for lower states, in our DFT code, 7 runs (64 atoms): 168 to 3,687 s each on 8 vCPUs (AMD EPYC, Intel Xeon).", "HSE06 band edges of the host in our DFT code (16 atoms): 20 s on 16 vCPUs (AMD EPYC).", "HSE06 relaxation of the host's own cell in our DFT code (16 atoms): 77 s on 8 vCPUs (AMD EPYC).", "HSE06 band edges of the host in our DFT code (16 atoms): 58 s on 8 vCPUs (Intel Xeon).", "DD-RSH-CAM single point, with a search for lower states, in our DFT code, 2 runs (64 atoms): 516 to 540 s each on 8 vCPUs (AMD EPYC, Intel Xeon).", "DD-RSH-CAM relaxation, with a search for lower states, in our DFT code, 8 runs (64 atoms): 377 to 2,569 s each on 8 vCPUs (AMD EPYC, Intel Xeon).", "DD-RSH-CAM band edges of the host in our DFT code (16 atoms): 30 s on 16 vCPUs (AMD EPYC).", "DD-RSH-CAM relaxation of the host's own cell in our DFT code (16 atoms): 395 s on 8 vCPUs (Intel Xeon).", "DD-RSH-CAM band edges of the host in our DFT code (16 atoms): 154 s on 8 vCPUs (Intel Xeon).", "HSE06 single point of a reference in our DFT code, 2 runs (1 to 2 atoms): 19 to 30 s each on 8 vCPUs (AMD EPYC).", "r²SCAN single point, with a search for lower states, in our DFT code, 4 runs (64 atoms): 47 to 100 s each on 8 vCPUs (AMD EPYC, Intel Xeon).", "r²SCAN single point of a reference in our DFT code, 2 runs (1 to 2 atoms): 4 to 5 s each on 8 vCPUs (AMD EPYC)."]}